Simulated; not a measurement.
{"formula": "CoPd6Au", "space_group": "P4/mmm", "property": "optical response and colour of a metal", "method": {"name": "r²SCAN", "program": "dft", "known_error": "In our tests on 21 metals, its reflectance near 633 nm missed the measured one by 4 percentage points in the median, but by 19 to 28 in copper, TiN and AuAl₂, and in an earlier test by 38 in VN."}, "notes": ["The spectrum is that of independent particles, without local fields or spin–orbit coupling. The free electrons' damping isn't calculated, but taken as 0.1 eV. The transitions between bands are smeared by 0.1 eV, and their lifetimes, which would smooth peaks and dips, are left out.", "A reflectance is a flat surface's at normal incidence, and the colour is that of its mirror reflection in daylight. They and ε are means over polarisations. The film is free-standing and has that mean ε, and the sunlight is AM1.5G. The sphere is far smaller than the wavelength, and a value for a range is a mean over photon energy.", "These are the figures of the magnetic order that is given, and can change much with that order. The plasma energy and colour can be far off if the moments are false.", "The lowest plasmon is taken as the first energy at which ε₁ rises through zero with an ε₂ under 2, or under 5 if that zero is sharp.", "The remaining notes are on the crystal's structure and ground state.", "r²SCAN puts the magnetic metals Cr, Fe and Co too low in energy beside many of their compounds, so one that has been made can seem unstable, most of all where that element is among its competing phases.", "r²SCAN can give a metal moments that are too large, or that the real one lacks, and can choose the wrong order."], "caution": "The crystal's structure or ground state is in some doubt; see the notes after the results.", "structure": {"cell": {"a": 3.899, "c": 7.853}, "sites": [["Co", "1a", 0, 0, 0], ["Pd", "1c", 0.5, 0.5, 0], ["Pd", "1d", 0.5, 0.5, 0.5], ["Pd", "4i", 0, 0.5, 0.2386], ["Au", "1b", 0, 0, 0.5]], "relaxed_in": "r²SCAN", "starting_structure": "a calculated one from the Alexandria database"}, "values": {"unscreened_plasma_energy_of_free_electrons_eV": 5.61, "least_unscreened_plasma_energy_over_polarisations_eV": 5.26, "polarisation_of_plasmon_and_onset": "none, as they are those of the mean ε", "lowest_plasmon_eV": null, "interband_onset_eV": null, "reflectance_percent": {"450 nm": 63, "550 nm": 67, "633 nm": 70, "650 nm": 70}, "permittivity_at_633_nm": {"ε1": -14, "ε2": 20}, "interband_ε2": {"0.5 eV": 72, "0.75 eV": 40, "1 eV": 39, "1.25 eV": 42, "1.5 eV": 32, "2 eV": 19, "3 eV": 10, "5 eV": 5.0}, "plasmonic_quality_−ε1/ε2_at_633_nm": 0.69, "colour_CIELAB": {"L*": 86, "a*": 0, "b*": 3, "C*": 3}, "sunlight_absorbed_by_an_opaque_piece_percent": 29, "daylight_through_a_10_nm_film_percent": 22, "width_of_hyperbolic_range_eV": 0.0, "absorption_of_a_small_sphere_in_water_um2_per_um3": {"400 to 700 nm": 16, "700 to 1350 nm": 3.4}, "mean_interband_ε2_from_800_to_2500_nm": 43}, "ground_state": {"method": "r²SCAN", "program": "dft", "energy_above_hull_meV_per_atom": 15, "magnetic_order": "ferromagnetic", "kind_of_order_is_decided_in_this_method": false}, "notes_on_the_results": {"notes": ["The free electrons' plasma energy is 5.61 eV (5.8 across c and 5.3 along c). The mean ε₁ first rises through zero at 7.57 eV, but with an ε₂ of 2.3 that is too damped to count as a plasmon. With such a loss a zero counts only if its width is under a fifth of its energy, and this one's width is more than that energy. The mean ε has no plasmon up to 24 eV.", "The mean ε₂ of the transitions between bands is already over 1 at 0.3 eV, the lowest energy that is looked at, so no onset is given.", "At 633 nm, depending on the polarisation, it reflects 70% across c and 68% along c, a contrast of 2 points.", "The absorption of a small sphere of it in water has no strong, clear peak between 0.5 and 5 eV, but rises to 101 μm² per μm³ by 5 eV. The sphere's plasmon needs ε₁ near −3.5 and a small ε₂.", "From 7.52 eV to 7.65 eV, ε₁ is negative for one polarisation and positive for another. But to count as hyperbolic it has to be larger in size than ε₂ in both, and no such range is 0.05 eV wide. Within that stretch it comes nearest at 7.55 eV, where ε is −0.03 + 2.3i across c and 0.04 + 2.2i along c.", "The remaining notes are on the crystal's structure and ground state.", "The magnetic order is undecided, since the lowest states are too close to rank with confidence."]}, "run_times": {"this_property": ["r²SCAN single point with independent-particle optics (8 atoms, 784 k-points, 196-point k-mesh for the optics, 148 bands, k·p interpolation between the k-points, spin-polarised): 2.9 min on 4 vCPUs (AMD EPYC)."]}}